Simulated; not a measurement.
{"material": "amorphous Sn₅₅Zn₄₅ oxide", "nominal_atomic_percent": {"O": 60.78, "Sn": 21.57, "Zn": 17.65}, "how_its_cells_were_made": "The learned potential PET-MAD-S 1.6 cooled 6 melts of about 102 atoms (starting temperature 3200 to 3400 K) at 70 to 220 K/ps, with its pressure corrected to DFT's, to 45% of their starting temperature, and then to 300 K in a few ps. VASP, in r²SCAN+rVV10 without spin, then relaxed each glass's atoms and volume at 0 K. Springs kept the hot anions from pairing. So fast a quench leaves more disorder than a real glass has, and the composition may really crystallise or unmix.", "cell": "Number 5 of 6. One cell's values scatter about the glass's.", "atoms_in_the_cell": {"O": 62, "Sn": 22, "Zn": 18}, "structure": {"method": "A learned potential's quench, last relaxed in r²SCAN+rVV10 by our DFT code.", "cubic_cell_side_angstrom": 10.729, "positions_angstrom": {"O": [[4.34, 4.9, 4.68], [6.06, 0.08, 10.32], [9.07, 5.0, 7.3], [5.85, 3.17, 8.99], [9.76, 10.24, 2.51], [3.99, 1.89, 1.93], [7.66, 1.64, 7.87], [9.38, 5.96, 4.3], [6.51, 5.34, 0.0], [2.31, 10.24, 4.98], [9.93, 10.68, 5.02], [6.43, 6.53, 5.39], [8.68, 3.2, 9.69], [8.04, 8.65, 4.69], [7.12, 6.64, 2.3], [0.83, 4.65, 5.63], [7.41, 7.63, 10.33], [8.99, 4.46, 1.55], [0.07, 0.13, 7.79], [4.52, 7.31, 2.92], [1.68, 6.42, 8.58], [2.74, 9.3, 8.16], [1.38, 0.43, 1.87], [6.46, 2.53, 0.74], [9.99, 5.63, 10.18], [9.42, 2.0, 1.23], [10.02, 2.41, 6.7], [6.2, 8.77, 8.34], [2.31, 1.93, 7.16], [2.38, 2.9, 4.03], [4.1, 5.54, 9.94], [4.16, 4.58, 1.84], [8.77, 10.61, 10.15], [0.01, 7.2, 6.52], [0.68, 9.45, 10.71], [6.37, 3.8, 3.26], [10.0, 7.95, 8.99], [4.99, 2.03, 4.93], [1.25, 3.64, 1.08], [7.38, 0.63, 5.4], [4.56, 6.98, 7.44], [10.64, 8.27, 4.08], [7.43, 9.2, 2.22], [8.46, 9.5, 7.23], [5.07, 9.34, 5.25], [1.45, 5.89, 2.99], [2.29, 7.46, 0.56], [8.79, 2.72, 4.07], [9.6, 7.34, 1.41], [3.41, 2.91, 9.97], [2.57, 7.34, 5.36], [4.58, 0.51, 7.62], [0.69, 3.96, 8.85], [3.68, 4.17, 7.28], [6.99, 1.06, 2.72], [6.64, 5.66, 8.05], [4.58, 9.8, 2.11], [4.84, 8.23, 10.59], [0.54, 1.65, 10.15], [2.1, 8.84, 2.85], [6.86, 3.97, 6.21], [3.36, 0.02, 10.52]], "Sn": [[8.82, 7.57, 3.19], [0.78, 6.49, 4.75], [2.51, 9.42, 0.98], [7.58, 3.75, 8.11], [8.27, 6.04, 0.57], [10.55, 5.99, 8.18], [4.3, 3.21, 3.46], [10.31, 3.58, 0.05], [5.19, 5.25, 6.49], [10.32, 0.29, 0.69], [0.63, 2.06, 8.16], [8.99, 0.68, 6.74], [7.91, 2.92, 2.25], [8.24, 8.99, 9.14], [5.48, 0.76, 1.37], [0.74, 10.17, 3.69], [3.55, 8.66, 4.22], [5.02, 3.92, 0.04], [4.61, 9.92, 9.15], [5.58, 6.75, 9.33], [5.84, 8.22, 1.65], [8.12, 10.47, 3.74]], "Zn": [[2.47, 3.55, 5.86], [4.19, 2.4, 8.18], [0.78, 9.31, 8.74], [3.02, 6.17, 1.79], [2.62, 4.71, 9.0], [1.38, 4.01, 2.91], [9.63, 8.63, 5.93], [10.07, 3.59, 5.13], [2.67, 0.05, 6.78], [6.91, 2.58, 4.91], [2.37, 2.0, 0.66], [5.41, 0.43, 5.83], [5.77, 5.76, 3.55], [0.41, 7.31, 0.22], [8.12, 5.64, 5.72], [7.47, 1.49, 9.84], [6.09, 8.17, 6.41], [2.68, 7.47, 7.32]]}}, "density": {"method": "The volume that VASP's r²SCAN+rVV10 gave after the learned potential's quench.", "known_error": "It was 4% from the measured density (root mean square) in 45 oxide glasses and dense films.", "g_per_cm3": 6.43}, "thermal_conductivity": {"method": "Calculated by the harmonic theory of Allen and Feldman, in r²SCAN+rVV10 without spin, by our plane-wave PAW DFT code. That relaxed the cell's atoms again at its volume, to 0.003 eV/Å, and found its force constants by perturbation theory, at 500 eV and Γ. They were interpolated to 4×4×4 wavevectors, with the long-ranged forces of the Born charges. A mode's diffusivity sums its couplings to the others by the heat flux, and we gave that sum's delta function a Gaussian's standard deviation of 1 meV, which is four spacings of the lower half of the modes. The modes have Bose–Einstein statistics, and the structure is frozen at every temperature. Anharmonicity, the long free paths of sound waves, any electrons' heat and a film's interfaces are left out.", "known_error": "It usually reads low, and it failed its check on films. For about 55 bulk oxide glasses at room temperature, it gave a median 0.8 of the measured value, and 0.65 to 1.1 for eight in ten. About a quarter of those were measured as diffusivities, which we multiplied by our own heat capacities. For 19 oxide and nitride films the median was 0.8 too, but that range was 0.5 to 1.6, and it predicted the changes between one laboratory's films no better than assuming none. In–Zn and In–Ga–Zn oxides read 0.45 to 0.75, and no oxide of Hf or Zr could be checked. Other temperatures are nearly unchecked, and the cold values can be much lower still, as Si₃N₄'s was at 100 K.", "at_300_k_w_per_m_k": 0.825, "along_x_y_and_z_at_300_k_w_per_m_k": [0.828, 0.806, 0.84], "by_temperature_w_per_m_k": {"100 K": 0.453, "150 K": 0.601, "200 K": 0.704, "250 K": 0.775, "300 K": 0.825, "400 K": 0.885, "500 K": 0.918, "600 K": 0.937}}, "dielectric_response": {"method": "Perturbation theory in r²SCAN+rVV10 by our DFT code, on a shifted 2×2×2 mesh, with the ions' part from the harmonic modes at Γ. One soft mode can dominate that part in a cell.", "known_error": "These weren't themselves checked against measurements. In 356 oxide cells both constants were a median 2% above those of a method in VASP, whose static constant erred by about 25% against measured oxides. That one was 1.6 to 1.8 times too high for five of nine films with much La or Zr, and only 0.4 to 0.6 of the four highest measured constants, those of Nb₂O₅, SrTa₂O₆, LaLuO₃ and a bismuth borate.", "electronic_dielectric_constant": 4.33, "static_dielectric_constant": 15.1, "mean_born_charges_e": {"O": -2.08, "Sn": 4.04, "Zn": 2.23}}, "notes_on_the_results": {"remarks": ["1 of the 6 melts showed Bragg peaks at first, and ended amorphous only when cooled again, faster."]}, "run_times": ["r²SCAN+rVV10 relaxation, perturbation theory with a field and Allen–Feldman sums in our DFT code (102 atoms): 620 s on 16 vCPUs (AMD EPYC)."]}